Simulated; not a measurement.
{"formula": "NaEuCu2F8", "space_group": "I422", "property": "relaxed structure and formation energy", "method": {"name": "r²SCAN+U (U = 3 eV on Cu)", "program": "dft", "known_error": "On oxides, oxysalts and halides of mono- and divalent Cu in our tests, each left out of the fit of its elements' energies, it missed measured formation enthalpies by 0.02 eV per atom on average. Its competing phases and elements may have used any of our builds. Put on one zero, their energies agreed within 0.13 meV per atom in nine of ten, but about one magnetic run in fifty ended in another state."}, "notes": ["A learned potential took the relaxation's first steps, and DFT finished it. No distortion of lower symmetry was looked for, except any that an order of spins or orbitals brings, so the crystal may be unstable against one.", "The hull is built from a list of measured and predicted phases of these elements, in the same method. Most of those were relaxed by a learned potential and then loosely by DFT, which in a few left the potential's cell as it was.", "The energies of the metals with a U, and of O₂, F₂ and Cl₂, each have a shift that is fitted to measured formation enthalpies.", "Through its 8 F, Na shares edges with 4 Eu, and corners with 8 Cu. Through its 8 F, Eu shares edges with 4 Na, and corners with 8 Cu. Through its 4 F, Cu shares corners with 4 Na and 4 Eu.", "The formation energy is relative to bcc Na, distorted bcc Eu (antiferromagnetic in r²SCAN), Cu's fitted energy and F₂'s fitted energy.", "Our list of phases has no other structure of this formula, so none was compared.", "The relaxed crystal is itself among the listed phases, one from the Materials Project.", "r²SCAN puts Eu's filled 4f levels too high, which narrows the gap of a compound of divalent Eu or closes it, and its volume can be 5% too small. It also binds trivalent Eu too weakly, by about 0.6 eV for each Eu atom beyond its usual error, in our test against measurement.", "Beside the open 4f shell of trivalent Ce, Eu or Yb, the gap in r²SCAN+U usually opens at the 4f levels, and was 4 to 8 times too narrow in our tests on five oxides.", "r²SCAN+U can choose the wrong magnetic order, or give one to a crystal that really has none."], "caution": "Some of these results are doubtful; see the notes after them.", "values": {"formation_energy_eV_per_atom": -2.795, "energy_above_hull_meV_per_atom": 0, "band_gap_eV": 0.97, "gap_is_direct": false, "least_direct_gap_eV": 1.01, "density_g_per_cm3": 5.01, "volume_Å3_per_atom": 12.54, "magnetic_order": "ferromagnetic", "kind_of_order_is_decided_in_this_method": true, "net_moment_μB_per_formula_unit": 8.0, "dimensions_of_bonding": 3, "is_polar": false, "nearest_neighbours_Å": {"Cu–F": 1.9, "Eu–F": 2.32, "Na–F": 2.39}, "neighbours": {"Na": "8 F at 2.39 Å", "Eu": "8 F at 2.32 Å", "Cu": "4 F at 1.90 Å [CuF₄ square]", "F": "1 Cu at 1.90 Å, 1 Eu at 2.32 Å and 1 Na at 2.39 Å"}, "shortest_distances_of_other_pairs_Å": {"Na–Cu": 3.74, "Eu–Cu": 3.74, "Na–Eu": 3.81, "Cu–Cu": 3.81}, "lowest_mixture_of_other_formulas": [{"formula": "CuF2", "space_group": "P2_1/c", "share_of_atoms": 0.5, "formation_energy_eV_per_atom": -1.878, "structure_is_from": "the Materials Project"}, {"formula": "NaEuF4", "space_group": "I4_1/amd", "share_of_atoms": 0.5, "formation_energy_eV_per_atom": -3.697, "structure_is_by_analogy": true}], "energy_above_that_mixture_meV_per_atom": -7}, "structure": {"cell": {"a": 5.384, "c": 10.38}, "sites": [["Na", "2a", 0, 0, 0], ["Eu", "2b", 0, 0, 0.5], ["Cu", "4d", 0, 0.5, 0.25], ["F", "16k", 0.1744, 0.314, 0.6237]], "relaxed_in": "r²SCAN+U (U = 3 eV on Cu)", "before_relaxation": {"source": "a calculated one from the Materials Project", "space_group": "I422", "cell": {"a": 5.53, "c": 10.321}, "sites": [["Na", "2a", 0, 0, 0], ["Eu", "2b", 0, 0, 0.5], ["Cu", "4d", 0, 0.5, 0.25], ["F", "16k", 0.1713, 0.3207, 0.6244]]}}, "notes_on_the_results": {"notes": ["Its Eu has a moment of about 6 μB, which marks it as trivalent, or nearly so. The real trivalent ion has no moment in its ground state, since its orbital moment, which is left out here, cancels its spin. r²SCAN+U also puts its one empty majority-spin 4f level at or just above the Fermi level, which closes any real gap or makes it far too narrow.", "Occupations of the d shells' natural orbitals, out of 1 for each spin, with U = 3 eV on Cu: Cu, majority 1.00 × 2, 0.99 × 3 and minority 1.00 × 2, 0.99, 0.98, 0.23.", "The electrons with a U may settle in several states, and this is the lowest that a search found in this cell.", "The band gap is indirect, from the zone-boundary point k = (0.5, 0.5, 0) to the zone-boundary point k = (0, 0, 1). Both edges of the gap belong to the majority spin. The least direct gap within one spin lies at a point near k = (0, 0, 0.42). Here k is in the reciprocal axes of the conventional cell."]}, "run_times": {"relaxation_and_ground_state": ["r²SCAN+U single point, 10 runs (12 atoms, spin-polarised): from 12 s (32 k-points, light settings) to 58 s (245 k-points) on 4 vCPUs (Intel Xeon), summing to 4.4 min.", "r²SCAN+U single point, 11 runs (spin-polarised): from 11 s (24 atoms, 64 k-points, light settings) to 4.1 min (48 atoms, 128 k-points) on 16 vCPUs, summing to 8.7 min.", "r²SCAN+U search for the lowest filling of the orbitals, 2 runs (12 atoms, 16 k-points, spin-polarised, light settings): 18 to 35 s each on 4 vCPUs (Intel Xeon).", "r²SCAN+U relaxation (12 atoms, 147 k-points, spin-polarised, 6 steps): 27 s on 16 vCPUs (Intel Xeon).", "r²SCAN+U single point with band energies, 2 runs (12 atoms, 8×8×8 k-mesh, spin-polarised): 28 s (bands at 26 k-points) and 34 s (bands at 90 k-points) on 16 vCPUs (Intel Xeon).", "Together these used 3.1 vCPU-hours."]}}